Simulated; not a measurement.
{"stack_from_the_bottom_up": "TiAl(101) | about 7.5 F atoms per nm² | TiAl(101)", "subject": "The electrical resistance and the adhesion of a join that holds foreign atoms, such as an etch, a precursor or the air leaves, as at the floor of a via in a chip's wiring.", "series": ["Conductors on both sides of about 7.5 F atoms per nm² (what changes is the conductor)", "About 7.5 foreign atoms per nm² between two crystals of TiAl(101) (what changes is their element)"], "method": {"structure": "Plane-wave PAW r²SCAN in our DFT code, at 0 K, with a smooth cutoff centred on 570 eV and no spin–orbit coupling. The slab has 113 atoms and 69 Å², with vacuum beyond it and a dipole correction. Its crystals share one plane lattice, at which each bulk was relaxed along the normal. Each lead's outer planes keep that bulk's spacing, and the upper ones move as one block. The rest was relaxed with 12 k-points in the plane and 0.2 eV of Gaussian smearing, with spin. The candidate forms were ranked without spin, and only the lowest few were tried with it.", "search": "The learned potentials PET-MAD-XS and PET-MAD proposed forms, in 1,485 relaxations and short anneals. Those varied each crystal's translation and twin, the foreign atoms' places, those of a compound's unlike atoms, and the number of each lead's atoms at its face (by whole formula units), which come from or go to its bulk. 2 of 4 independent searches ended within 0.01 J/m² of PET-MAD's lowest. r²SCAN relaxed 13 forms, and the lowest that kept both leads' crystals whole is given, whose start PET-MAD had put 0.03 J/m² over its own. The faces, their orientation and the repeat were chosen, and the foreign atoms were kept at the join and from forming a gas's molecules, so their loss wasn't tried.", "resistance": "Landauer transmission at zero bias between two semi-infinite perfect crystals, from plane-wave PAW DFT in our DFT code, in r²SCAN, PBEsol and LAK (the meta-GGA of Lebeda, Aschebrock and Kümmel), all on one structure. The junction's potential comes from a slab of 193 atoms, with about 15 Å or more of each crystal, k-points that span 38 Å or more, a Gaussian smearing of 0.1 eV and no search for lower electronic states. Each crystal's potential comes from a bulk run of its own. The plane waves fade out smoothly around 570 eV in r²SCAN, 510 eV in PBEsol and 570 eV in LAK. The conductance per area, G, is averaged over the electrons' energies at 300 K, with the atoms at rest, and is summed over 72 inequivalent k-points in r²SCAN, on a fixed mesh of 14×10. With G₁ and G₂ the perfect crystals' ballistic conductances, the specific resistance is 1/G − (1/G₁ + 1/G₂)/2, a formula that takes the arriving electrons' directions to be randomised. 1 fΩ m² is 10⁻¹⁵ Ω m².", "adhesion": "The work of separation is the least that was found for a cut at the join, with the foreign atoms free to take any place on either face, so a fast crack may need more. The leads' atoms only relax after each such move, though that can rebuild a face. None comes from or goes to the bulk on parting, so the faces keep any vacancies of the join. The potentials relaxed 749 partings, and r²SCAN their best 6. Those came from two independent searches, whose works differed by 0.12 J/m² (8.6%). They tried other places for the foreign atoms only in cuts that ran among them or within about a plane of the nearest, though then from any depth, and only relaxed the other cuts. Each half keeps the stack's plane lattice, and was shaken and relaxed by r²SCAN, with no other search for reconstructions. The energies are single points with 24 k-points and 0.15 eV of smearing, extrapolated to none, each with a search for lower electronic states, which tries other magnetic orders in r²SCAN only. PBEsol and RPBE use r²SCAN's structures, scaled evenly to their own mean volume of the two leads."}, "checks_and_errors": {"resistance": "This method missed its lab check. On sharp joins of 27 pairs of elemental metals, the main method differed from the resistances measured in cold, mostly sputtered multilayers by a factor of 1.8 on average, with 16 too high, and several off by over threefold. A magnet counted by a quarter of the sum of its two spins' resistances. Without the 4 pairs that mix most in those samples the mean factor was 1.6. Where two pairs' measurements differ by over 75%, it ordered them rightly 83% of the time. Through a layer of h-BN it was many orders of magnitude under the one measurement, whose transferred sheet may not have been in clean contact. We found no usable measurement for a conducting liner, a residue or a compound's join. As a second code, SIESTA with TBtrans repeated 88 of our smaller junctions in PBEsol, on the same structures and by the same formula. Of those, 53 had a liner or residue, and 81 were drawn at random. It gave no result on 2 more. It hadn't finished 2 more. Our DFT code's whole resistance differed from SIESTA's by a median 1.9%, and by at most 17%.", "adhesion": "Works of adhesion missed our lab check, on 12 similar pairs, nearly all with Cu. Clean cells at 0 K differed from the measurements, most of which were made hot, by 99% of their size on average (10 too high).", "our_tests_of_these_stacks": "In 12 stacks, longer leads with refined k-points moved the resistance by under 4%, but by 9% through graphene. In eight, denser k-points moved the work by under 1%. The structure is far less sure. Nearly tied forms have differed twofold in resistance. In ten such joins a repeat of 1.6 to 2 times the area, with nearly the same amount, changed the resistance by a median 11% and by up to 33%. It changed the work by a median 11% and by up to 43%, except that the weakest join's doubled. Those changes include any misses of the searches. In 12 drawn at random, a search of twice the effort from another seed ended over 0.01 J/m² lower twice and higher twice, by up to 0.09 J/m² (about 4% of a typical work). ", "limits": "A join with foreign atoms is in the lowest form that was found with the conductors' faces free to rearrange, and not as a process would leave it. Leads of one conductor are aligned or twinned, so their clean join has no ordinary grain boundary and little or no resistance, whereas two conductors' has its own. The repeat is too small for wide islands. Semilocal functionals can make an oxide or a halide conduct too well."}, "layers_in_r²SCAN": {"lower TiAl": {"crystal": "L10", "surface_cells": 5, "principal_strains_in_the_plane_percent": [0.0, 0.0], "strain_along_the_normal_percent": 0.0}, "F": {"atoms": {"F": 5}, "atoms_per_nm2": 7.2, "range_of_their_heights_A": 1.08}, "upper TiAl": {"crystal": "L10", "surface_cells": 5, "principal_strains_in_the_plane_percent": [0.0, 0.0], "strain_along_the_normal_percent": 0.0, "least_angle_between_its_closest_rows_and_those_of_the_crystal_below_deg": 0, "orientation": "the lower lead's"}, "the_conductor's_atoms_at_the_join_beyond_two_perfect_faces": 8}, "resistance": {"by_method": {"r²SCAN": {"specific_resistance_fOhm_m2": 2.6, "conductance_per_fOhm_m2": 0.2634, "perfect_crystal's_ballistic_conductance_per_fOhm_m2": 0.838, "percent_of_channels_reflected": 68.6, "change_in_the_resistance_on_every_other_k_point_percent": 0.7}, "PBEsol": {"specific_resistance_fOhm_m2": 2.49, "conductance_per_fOhm_m2": 0.2747, "perfect_crystal's_ballistic_conductance_per_fOhm_m2": 0.87, "percent_of_channels_reflected": 68.4, "change_in_the_resistance_on_every_other_k_point_percent": 0.1}, "LAK": {"specific_resistance_fOhm_m2": 2.65, "conductance_per_fOhm_m2": 0.2593, "perfect_crystal's_ballistic_conductance_per_fOhm_m2": 0.83, "percent_of_channels_reflected": 68.8, "change_in_the_resistance_on_every_other_k_point_percent": 0.5}}, "range_across_methods_as_percent_of_their_mean": 6.2, "what_it_adds_to_a_via_of_10_by_10_nm_in_r²SCAN_ohm": 26.0, "spin": "These resistances are without spin. "}, "adhesion": {"the weakest cut": {"work_of_separation_J_m2": {"r²SCAN": 1.38, "PBEsol": 1.57, "RPBE": 0.93}, "F_atoms_on_each_half": {"lower": 0, "upper": 5}, "outer_layers_of_each_relaxed_half_ending_at_its_face": {"lower": "5 Al + 5 Ti / 7 Al + 3 Ti", "upper": "5 Al + 5 Ti / 6 Ti + 2 Al / 5 F"}, "work_functions_of_the_parted_faces_in_r²SCAN_eV": {"lower half": 4.35, "upper half": 4.59}}}, "other_low_forms": [{"r²SCAN_energy_over_the_given_form_J_m2": 0.029, "r²SCAN_specific_resistance_fOhm_m2": 2.06}, {"r²SCAN_energy_over_the_given_form_J_m2": 0.04, "the_conductor's_atoms_at_the_join_beyond_two_perfect_faces": -2, "r²SCAN_specific_resistance_fOhm_m2": 1.44}], "with_copper_for_comparison": {"Cu(111) | about 7.5 F atoms per nm² | Cu(111)": {"specific_resistance_fOhm_m2": {"r²SCAN": 1.11, "PBEsol": 1.05, "LAK": 1.14}, "work_of_separation_J_m2": {"r²SCAN": 1.47, "PBEsol": 1.47, "RPBE": 0.62}, "notes": ["On parting, 1 Cu of the leads moved by over 1 Å (up to 2.7), and the work includes whatever that rebuilding gains."]}}, "bonds_and_charges_in_r²SCAN": {"F": {"its_atoms": {"F": {"atoms": 5, "mean_hirshfeld_moment_muB": 0.01}}, "their_neighbours": {"F-F": {"shortest_A": 2.36}, "F-Al": {"shortest_A": 1.93, "within_2.14_A": {"for_each_atom": 0.2, "mean_A": 1.93}}, "F-Ti": {"shortest_A": 1.94, "within_2.42_A": {"for_each_atom": 2.6, "mean_A": 2.02}}}, "the_leads'_atoms_within_its_range_of_heights": {"Ti": {"atoms": 6, "mean_hirshfeld_moment_muB": 0.11}, "Al": {"atoms": 2, "mean_hirshfeld_moment_muB": 0.0}}, "the_leads'_atoms_that_it_touches_beyond_that_range": {"Ti": {"atoms": 5, "mean_hirshfeld_moment_muB": 0.09}}}, "the leads' deeper relaxed planes": {"lower TiAl": {"Al": {"atoms": 10, "mean_hirshfeld_moment_muB": 0.0}, "Ti": {"atoms": 10, "mean_hirshfeld_moment_muB": -0.15}}, "upper TiAl": {"Ti": {"atoms": 10, "mean_hirshfeld_moment_muB": 0.08}, "Al": {"atoms": 10, "mean_hirshfeld_moment_muB": 0.0}}}}, "notes": ["From the bottom up, the repeat's layers of atoms around the F are 5 Al + 5 Ti / 7 Al + 3 Ti / 6 Ti + 5 F + 2 Al (over 1.1 Å) / 5 Al + 5 Ti / 5 Al + 5 Ti, with 2.3, 2.5, 2.4 and 2.3 Å between their mean heights. The plane there that the fewest bonds between the leads' atoms cross has 63% as many as in the lower crystal, counting a bond as fading from 2.9 to 3.23 Å.", "On parting, 1 Ti of the leads moved by over 1 Å (up to 1.7), and the work includes whatever that rebuilding gains.", "In r²SCAN the program warned that its search may have missed a lower electronic state of the stack.", "r²SCAN found moments of up to 1.4 μB in the stack, 1.4 μB in the lower half and 1.4 μB in the upper half, counting the slab's far faces.", "RPBE found moments of up to 0.9 μB in the stack, 0.9 μB in the lower half and 0.9 μB in the upper half, counting the slab's far faces.", "PBEsol found moments of up to 0.3 μB in the lower half, counting the slab's far faces."], "structure": {"about": "The relaxed slab. Its first 20 atoms and its next 20 are perfect crystal, which the lower and the upper lead continue.", "cell_A": [[7.4861, 0.0, 0.0], [-3.0761, 9.2798, 0.0], [0.0, 0.0, 37.0]], "atoms_A": [["Al", 1.538, 3.881, 8.812], ["Al", 4.799, 7.593, 8.812], ["Al", 3.65, 2.025, 8.812], ["Al", -0.574, 5.737, 8.812], ["Al", 5.763, 0.169, 8.812], ["Ti", 4.225, 4.809, 8.812], ["Ti", 0.0, 8.521, 8.812], ["Ti", 6.337, 2.953, 8.812], ["Ti", 2.112, 6.665, 8.812], ["Ti", 0.964, 1.097, 8.812], ["Al", 2.594, 5.083, 6.5], ["Al", -1.631, 8.795, 6.5], ["Al", 4.707, 3.227, 6.5], ["Al", 0.482, 6.939, 6.5], ["Al", 6.819, 1.371, 6.5], ["Ti", 5.281, 6.011, 6.5], ["Ti", 4.132, 0.443, 6.5], ["Ti", -0.093, 4.155, 6.5], ["Ti", 3.169, 7.867, 6.5], ["Ti", 2.02, 2.299, 6.5], ["Ti", 3.72, 2.058, 27.576], ["Ti", -0.505, 5.77, 27.576], ["Ti", 5.833, 0.202, 27.576], ["Ti", 1.608, 3.914, 27.576], ["Ti", 4.869, 7.626, 27.576], ["Al", 1.033, 1.13, 27.576], ["Al", 4.295, 4.842, 27.576], ["Al", 0.07, 8.554, 27.576], ["Al", 6.407, 2.986, 27.576], ["Al", 2.182, 6.698, 27.576], ["Ti", 2.664, 0.856, 29.888], ["Ti", 5.925, 4.568, 29.888], ["Ti", 1.7, 8.28, 29.888], ["Ti", 0.552, 2.712, 29.888], ["Ti", 3.813, 6.424, 29.888], ["Al", 4.387, 9.208, 29.888], ["Al", 3.238, 3.64, 29.888], ["Al", -0.986, 7.352, 29.888], ["Al", 5.351, 1.784, 29.888], ["Al", 1.126, 5.496, 29.888], ["Al", 5.871, 0.265, 15.695], ["Al", 1.664, 4.014, 15.683], ["Al", -2.534, 7.678, 15.804], ["Al", 3.751, 2.148, 15.633], ["Al", -0.479, 5.842, 15.768], ["Ti", 0.987, 1.206, 15.664], ["Ti", 4.346, 4.862, 15.749], ["Ti", 0.144, 8.612, 15.634], ["Ti", -1.647, 8.728, 18.427], ["Ti", -0.081, 4.228, 18.043], ["Al", 6.893, 1.451, 13.418], ["Al", 2.701, 5.188, 13.452], ["Al", -1.552, 8.898, 13.405], ["Al", 4.805, 3.333, 13.432], ["Al", 0.605, 6.994, 13.444], ["Ti", 2.164, 2.444, 13.424], ["Ti", -2.038, 6.154, 13.459], ["Ti", 4.207, 0.525, 13.353], ["Ti", -0.035, 4.192, 13.465], ["Ti", 3.265, 7.953, 13.539], ["Al", 0.481, 2.662, 11.123], ["Al", 3.752, 6.387, 11.149], ["Al", 2.577, 0.815, 11.101], ["Al", 5.856, 4.545, 11.128], ["Al", 1.647, 8.225, 11.123], ["Ti", 3.163, 3.595, 11.088], ["Ti", -1.042, 7.331, 11.111], ["Ti", 5.302, 1.768, 11.145], ["Ti", 1.054, 5.44, 11.169], ["Ti", 4.3, 9.144, 11.121], ["Ti", -0.627, 5.645, 20.512], ["Ti", 5.758, 0.119, 20.714], ["Ti", 1.496, 3.869, 20.654], ["Ti", 4.697, 7.473, 20.594], ["Ti", 3.621, 1.965, 20.652], ["Al", 4.194, 4.735, 20.592], ["Al", -0.081, 8.407, 20.761], ["Al", 6.328, 2.907, 20.539], ["Al", 2.053, 6.603, 20.586], ["Al", 0.892, 0.984, 20.75], ["Ti", 5.791, 4.447, 22.897], ["Ti", 1.6, 8.176, 22.972], ["Ti", 0.426, 2.59, 22.95], ["Ti", 3.674, 6.292, 22.915], ["Ti", 2.575, 0.755, 23.026], ["Al", 3.117, 3.542, 22.943], ["Al", -1.114, 7.226, 22.937], ["Al", 5.248, 1.682, 22.949], ["Al", 0.99, 5.398, 22.925], ["Al", 4.292, 9.072, 22.967], ["Ti", 4.762, 3.264, 25.25], ["Ti", 0.553, 6.976, 25.258], ["Ti", 6.885, 1.404, 25.265], ["Ti", 2.66, 5.129, 25.257], ["Ti", -1.552, 8.836, 25.277], ["Al", 2.084, 2.352, 25.28], ["Al", 5.341, 6.038, 25.25], ["Al", 4.21, 0.482, 25.285], ["Al", -0.033, 4.198, 25.254], ["Al", 3.24, 7.893, 25.268], ["F", 5.3, 0.099, 18.711], ["F", 0.193, 8.856, 17.63], ["Ti", 4.788, 3.285, 18.2], ["Al", 5.351, 6.005, 18.175], ["F", 1.693, 3.502, 18.662], ["F", 1.307, 1.316, 17.643], ["Al", 2.222, 6.745, 15.888], ["Ti", 2.697, 5.187, 18.209], ["Al", 3.271, 7.825, 18.238], ["F", 3.552, 1.878, 18.697], ["Ti", 0.483, 6.874, 18.163], ["Al", 6.377, 2.973, 15.842], ["Ti", 6.838, 1.344, 18.213]]}, "run_times": ["r²SCAN relaxation of a bulk crystal, in our DFT code (2 atoms): 15 s on 16 vCPUs (AMD EPYC).", "r²SCAN relaxation of the bulk crystals on their common plane lattice, in our DFT code (2 atoms): 23 s on 16 vCPUs (Intel Xeon).", "search for the stack's forms with the learned potentials PET-MAD-XS and PET-MAD, 4 runs (103 to 113 atoms): 1,636 to 2,551 s each on 16 vCPUs (AMD EPYC, Intel Xeon).", "r²SCAN relaxation of the stack, in our DFT code, 13 runs (103 to 113 atoms): 182 to 780 s each on 16 vCPUs (AMD EPYC, Intel Xeon).", "r²SCAN single point of a strained bulk crystal, in our DFT code (2 atoms): 44 s on 16 vCPUs (AMD EPYC).", "r²SCAN single point, in our DFT code, 2 runs (113 atoms): 8,845 to 15,386 s each on 32 vCPUs (AMD EPYC, Intel Xeon).", "r²SCAN relaxation of the stack, in our DFT code (113 atoms): 920 s on 32 vCPUs (AMD EPYC).", "r²SCAN single point, in our DFT code, 3 runs (103 to 113 atoms): 328 to 367 s each on one H100.", "r²SCAN single point, in our DFT code, 5 runs (50 to 103 atoms): 5,888 to 24,993 s each on 16 vCPUs (AMD EPYC, Intel Xeon).", "r²SCAN relaxation of the stack, in our DFT code, 2 runs (103 to 113 atoms): 39 to 41 s each on one H100.", "search for the weakest cut with the learned potentials PET-MAD-XS and PET-MAD, 2 runs (113 atoms): 325 to 391 s each on 16 vCPUs (AMD EPYC).", "r²SCAN relaxation of one of the parted halves, in our DFT code, 14 runs (50 to 63 atoms): 61 to 1,363 s each on 16 vCPUs (AMD EPYC, Intel Xeon).", "PBEsol relaxation of a bulk crystal, in our DFT code (2 atoms): 19 s on 16 vCPUs (Intel Xeon).", "PBEsol single point, in our DFT code, 2 runs (50 to 63 atoms): 720 to 1,050 s each on 16 vCPUs (Intel Xeon).", "RPBE relaxation of a bulk crystal, in our DFT code (2 atoms): 17 s on 16 vCPUs (AMD EPYC).", "RPBE single point, in our DFT code, 2 runs (50 to 63 atoms): 459 to 1,531 s each on 16 vCPUs (Intel Xeon).", "PBEsol single point, in our DFT code (113 atoms): 37 s on one H100.", "RPBE single point, in our DFT code (113 atoms): 35 s on one H100.", "r²SCAN transmission in our DFT code, 4 runs (183 to 193 atoms): 82 to 743 s each on one H100.", "PBEsol transmission in our DFT code (193 atoms): 80 s on one H100.", "LAK transmission in our DFT code (193 atoms): 94 s on one H100."]}